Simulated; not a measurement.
{"property": "XPS core-level shifts at a defect", "host": "wurtzite AlN", "formula": "AlN", "space_group": "P6_3mc", "defect": "a vacancy of N", "symbol": "v_N(+1)", "charge": 1, "series": ["Core-level shifts of the host's atoms around native defects in wurtzite AlN"], "method": "Every value is calculated by DFT, and not measured, in the plane-wave PAW program VASP 6.6.1. The cell has 160 sites, on a lattice from r²SCAN in our DFT code, with one mean-value k-point, a cutoff of 410 eV and the PAW files Al_GW and N. The start is the lowest state of this charge in an earlier search of many sites, shapes and spins, in r²SCAN and HSE06. Its relaxation is in the meta-GGA r²SCAN, as a closed shell. That state's bonds, charges and core levels are used to choose at most three atoms, within 5.5 Å of the defect. On that structure, r²SCAN, the screened hybrid HSE06 and the GGA PBEsol give each one's binding energy as the difference of two total energies (ΔSCF), without and with a whole core hole. Its electron leaves the cell, the valence electrons relax, and the atoms and the other core electrons are held. The hole has no spin, and there is no spin–orbit coupling. Such an energy holds a constant of the PAW file, so only its shift is given, from a reference in the same supercell. Our own code aligns each cell with the perfect one by its far atoms' core levels, and takes out the potential of a charged defect's images, as Kumagai and Oba's point charges (Phys. Rev. B 89, 195205) in the crystal's calculated static permittivity. Bader charges are from critic2, with the smooth valence density summed in the whole density's basins, so they can differ from all-electron ones. The warm-ups start from neutral atoms' density, which in a charged cell draws a harmless warning from VASP's mixer (BRMIX).", "definitions": "A positive shift is to a higher binding energy. It's that between two peaks of one sample, with one Fermi level, in the limit of few defects. A defect that moves the Fermi level also moves all the peaks together, which isn't counted. A charged defect's own potential is counted, with no screening by free carriers or by a nearby defect of the other sign. The initial-state part is from the Kohn–Sham core level in the ground state, and the screening part is the rest, which is negative where the electrons screen the hole better than at the reference. The final state is the one that an SCF with a closed shell reached, and there are no satellites, widths or intensities. Few atoms lie beside a dilute defect, so a shift doesn't show that its peak could be seen. A small v is a vacancy.", "lab_check": "This method missed its lab check, whose mark was a mean miss of 25%. On 36 shifts of a host's atom with one or two known bonds changed, r²SCAN's mean miss was 0.63 eV, or 56% of the measured shifts' mean size (59% in HSE06 and 52% in PBEsol). Of the 34 that were measured at 0.3 eV or more, it gave 33 the right sign and 1 almost no shift, but it gave the smaller shift of Si–H in silicon the wrong sign. All are lines of O, C, Si, Ge or As, so no metal's line was checked, and none was measured at a lone defect in a bulk crystal. They are of the same bond at a surface, at an interface or in a film, where its strain, screening and charge differ. Our shift was too large in 13 of the 14 where our defect was charged (mostly O–H), and too small in 15 of the 22 where it was neutral. On 6 shifts between two forms of a guest, mostly in heavily doped or implanted samples, r²SCAN's mean miss was 2.55 eV (89%), with every sign right. Most of that miss is from two shifts in SiO₂ between forms of opposite charge, which it made about 2.5 times too large.", "known_error": "In our tests in r²SCAN, a cell about twice as large moved 35 shifts at 16 charged defects by a mean 0.02 eV (1.5% of their mean size) and at most 0.08, and 12 shifts at 6 neutral ones by a mean 0.04 eV (6%) and at most 0.15, at a deep defect in silicon. A cutoff of 600 eV with harder PAW files for the light elements moved 20 shifts by a mean 0.01 eV (0.7%). Like atoms' core levels in the perfect cells differ by up to 0.04 eV, and mostly by under 0.01, so a shift of under 0.1 eV means little. Searching 61 defects again, with three times the random moves, found a lower state at 7 of their 183 stable charges (4%).", "notes": ["Any electrons in the empty site are counted in its neighbours' Bader charges, and can be shared out unevenly among like atoms, so only their sum is reliable.", "In our tests on a few gas molecules, the frozen core of this PAW file for Al put two Al 2p shifts a mean 0.15 eV (12%) off all-electron ΔSCF's in PySCF."], "lines": [{"line": "Al 2p", "atom": "Al1", "which": "the Al whose bonds the defect changes most, or one of several such, which is on or near a site of its own, 1.9 Å from the nearest part of the defect", "neighbours_in_r²SCAN": "3 N at 1.87 to 1.88 Å", "Bader_charge_in_r²SCAN_e": 1.81, "against": "the line of Al in the perfect crystal", "shift_eV": {"r²SCAN": 0.71, "HSE06": 0.78, "PBEsol": 0.72}, "agreement_between_methods": "The three methods agree on the sign. They span 0.07 eV, or 10% of their mean size.", "parts_in_r²SCAN_eV": {"initial_state": 1.1, "screening": -0.39}, "alignment_and_images_included_in_r²SCAN_eV": 0.37, "reference_sites_in_r²SCAN": [{"neighbours": "4 N at 1.89 to 1.90 Å", "Bader_charge_e": 2.4}]}, {"line": "N 1s", "atom": "N9", "which": "of the N at and around the defect, the one with the largest initial-state shift, which is on or near a site of its own, 3.1 Å from the nearest part of the defect", "neighbours_in_r²SCAN": "4 Al at 1.86 to 1.92 Å", "Bader_charge_in_r²SCAN_e": -2.4, "against": "the line of N in the perfect crystal", "shift_eV": {"r²SCAN": 0.57, "HSE06": 0.58, "PBEsol": 0.55}, "agreement_between_methods": "The three methods agree on the sign. They span 0.03 eV, or 5% of their mean size.", "parts_in_r²SCAN_eV": {"initial_state": 0.68, "screening": -0.11}, "alignment_and_images_included_in_r²SCAN_eV": 0.36, "reference_sites_in_r²SCAN": [{"neighbours": "4 Al at 1.89 to 1.90 Å", "Bader_charge_e": -2.4}]}], "structure_in_r²SCAN": {"shape": "A 4-fold site of N is empty.", "largest_force_eV_per_Å": 0.02, "triplet_above_the_closed_shell_at_this_structure_and_k_point_eV": 3.35, "nearest_and_most_shifted_atoms": {"columns": "atom, x, y and z (Å from the defect's middle), Bader charge (e), and initial-state shift (eV; Al 2p and N 1s) from its own site in the perfect crystal, or for one of the defect's own atoms from its reference", "rows": ["Al1 0.000 -1.841 0.600 +1.81 +1.10", "Al2 -1.595 0.922 0.599 +1.98 +1.10", "Al3 1.596 0.922 0.600 +1.98 +1.10", "Al4 0.000 0.000 -2.005 +2.13 +1.10", "N5 -1.546 0.892 2.475 -2.40 +0.64", "N6 0.000 -1.784 2.476 -2.40 +0.64", "N7 1.546 0.893 2.476 -2.40 +0.64", "N8 1.555 0.898 -2.480 -2.40 +0.68", "N9 0.000 -1.795 -2.479 -2.40 +0.68", "N10 -1.555 0.898 -2.479 -2.40 +0.68", "Al11 0.000 0.001 3.086 +2.40 +0.46", "N12 1.553 -2.680 -0.005 -2.40 +0.61", "N13 -1.553 -2.680 -0.005 -2.40 +0.61", "N14 1.545 2.686 -0.005 -2.40 +0.61", "N15 -3.099 -0.005 -0.006 -2.40 +0.63", "N16 -1.545 2.686 -0.006 -2.40 +0.61"]}, "primitive_cell_Å": ["3.1071 0.0000 0.0000", "-1.5536 2.6908 0.0000", "0.0000 0.0000 4.9789"], "supercell_matrix": [[-4, 0, 0], [1, -2, 2], [2, 5, 0]], "nearest_image_Å": 12.4}, "run_times": ["r²SCAN relaxation in VASP, with core levels and a triplet's single point (159 atoms): 327 s on 16 vCPUs (AMD EPYC).", "r²SCAN relaxation of the perfect cell in VASP, with core levels (160 atoms): 205 s on 16 vCPUs (AMD EPYC).", "r²SCAN single point in VASP, and its Bader charges in critic2, 2 runs (159 to 160 atoms): 151 to 245 s each on 16 vCPUs (AMD EPYC).", "r²SCAN single points without a core hole and with each, in VASP, from a semilocal warm-up, 3 runs (159 to 160 atoms): 252 to 474 s each on 16 vCPUs (AMD EPYC, Intel Xeon).", "HSE06 single point without a core hole, in VASP, from a semilocal warm-up, 2 runs (159 to 160 atoms): 301 to 627 s each on 16 vCPUs (Intel Xeon).", "HSE06 single point with a core hole, in VASP, from a semilocal warm-up, 4 runs (159 to 160 atoms): 383 to 463 s each on 16 vCPUs (AMD EPYC).", "PBEsol single points without a core hole and with each, in VASP, from a semilocal warm-up, 3 runs (159 to 160 atoms): 89 to 152 s each on 16 vCPUs (AMD EPYC, Intel Xeon).", "PBEsol single point without a core hole, in VASP, from a semilocal warm-up (160 atoms): 59 s on 16 vCPUs (Intel Xeon)."]}